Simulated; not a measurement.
{"formula": "Cs3TlMn2Br8", "space_group": "P-3m1", "property": "orbital make-up of the electronic states", "method": {"name": "r²SCAN+U+rVV10 (U = 1.7 eV on Mn), with Löwdin's projections of the states", "program": "our DFT code", "known_error": "In our tests on eleven compounds of Cr to Ni, VASP's U, which acts on other orbitals than our DFT code's, gave the d states 1 to 9 points more of the valence edge, in one made the lowest empty state another band's, and moved the d states' centre up by up to 0.4 eV and the anion's p down by up to 0.6 in the five where those were compared, while another choice of orbitals often changes a share by 10 to 60% of itself."}, "notes": ["Our DFT code projects the states on free atoms' orbitals, made orthogonal by Löwdin's method, and our own script averages over energy, so counts and shares are approximate.", "A shell's centre is the mean energy of the middle 80% of its filled states, over all its element's atoms, and its marks are the means around their 10% and 90% points. Its count includes its share of the bonds, so a formally empty shell has one too.", "Energies are from the valence-band top, and states are counted down to −12 eV, or −17 for Cs 5p, Tl 6s, Tl 6p and Br 4p. A shell may have gaps between its marks, so its centre is a mean and needn't be a level. Weight in a distant band can pull a mark far out, and the centre too.", "The U lowers the filled states of the shell that it acts on and raises the empty ones, so these figures depend on its size.", "The shares of the highest filled and the lowest empty state are means over any states that are degenerate with them. Those within 0.3 eV can differ, since a flatter band nearby can outweigh that state.", "The rest of the states lies in shells that aren't named, such as most elements' outer s, or in no orbital, as between the atoms. Most metals' empty p shells aren't projected on, so their neighbours' counts and shares take in part of that weight.", "The empty d shell of Cs isn't projected on, so the other atoms' shares take in part of that weight.", "These states are calculated without spin–orbit coupling, which would split Br 4p, Cs 5p and Tl 6p.", "The remaining notes are on the crystal's structure and ground state.", "In our tests on five chlorides and bromides, the gap in r²SCAN with a U was up to 1.5 eV too narrow.", "With spin–orbit coupling a gap in r²SCAN+U+rVV10 is usually too narrow, so it needn't be nearer the real one than the gap without.", "r²SCAN+U+rVV10 can choose the wrong magnetic order, or give one to a crystal that really has none."], "values": {"filled_shells": {"Cs 5p": {"electrons_per_atom": 6.0, "centre_eV": -7.4, "lower_mark_eV": -7.5, "upper_mark_eV": -7.2}, "Tl 6s": {"electrons_per_atom": 1.9, "centre_eV": -3.43, "lower_mark_eV": -5.2, "upper_mark_eV": -0.1}, "Tl 6p": {"electrons_per_atom": 0.9, "centre_eV": null, "lower_mark_eV": null, "upper_mark_eV": -1.2}, "Mn 3d": {"electrons_per_atom": 5.2, "centre_eV": -3.0, "lower_mark_eV": -3.7, "upper_mark_eV": -0.8}, "Br 4p": {"electrons_per_atom": 5.6, "centre_eV": -1.67, "lower_mark_eV": -3.3, "upper_mark_eV": -0.7}}, "shares_within_0.3_eV_of_the_valence_band_top_percent": {"Br 4p": 63, "Tl 6s": 19, "Mn 3d": 14, "Tl 6p": 1, "the rest": 3}, "shares_within_0.3_eV_of_the_conduction_band_bottom_percent": {"Tl 6p": 36, "Mn 3d": 35, "Br 4p": 4, "the rest": 25}, "shares_of_the_highest_filled_state_percent": {"Br 4p": 61, "Tl 6s": 23, "Mn 3d": 12, "Tl 6p": 1, "the rest": 2}, "shares_of_the_lowest_empty_state_percent": {"Tl 6p": 40, "Mn 3d": 32, "Br 4p": 4, "the rest": 24}}, "structure": {"cell": {"a": 7.866, "c": 10.251}, "sites": [["Cs", "1a", 0, 0, 0], ["Cs", "2d", "1/3", "2/3", 0.3914], ["Tl", "1b", 0, 0, 0.5], ["Mn", "2d", "1/3", "2/3", 0.8177], ["Br", "2d", "1/3", "2/3", 0.0558], ["Br", "6i", 0.1689, 0.8311, 0.7064]], "relaxed_in": "r²SCAN+U+rVV10 (U = 1.7 eV on Mn)", "starting_structure": "a calculated one from the Alexandria database"}, "ground_state": {"method": "r²SCAN+U+rVV10", "program": "our DFT code", "energy_above_hull_meV_per_atom": 79, "magnetic_order": "antiferromagnetic"}, "notes_on_the_results": {"notes": ["Part of Tl 6p lies far down, among the s bands, which pull its lower mark down to −14.1 eV, and can pull its centre too, which comes out at −5.26 eV, so neither is given as a value.", "The highest energy at which Cs 5p holds most of the states is −7.16 eV, and the next band begins 1.90 eV above that."]}, "run_times": {"this_property": ["Our DFT code, r²SCAN+U+rVV10 single point with density of states (14 atoms, 48 k-points, 384-point k-mesh for the density of states, spin-polarised): 2.4 min on 16 vCPUs (Intel Xeon)."]}}